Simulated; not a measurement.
{"formula": "PtAuSn2", "space_group": "P-3m1", "property": "Bader charges", "method": {"name": "r²SCAN, with Bader's analysis of the density", "program": "our DFT code", "known_error": "In our tests on over 100 crystals, our DFT code's and VASP's mean charges of an element differed by 0.01 e in the median, and by about 0.3 e at most, in perchlorates, where our DFT code's match a calculation with all the electrons."}, "notes": ["A Bader charge is not an oxidation state: in a salt it's usually smaller, and in an alloy it also counts how the atoms share the space.", "Our own script averages the atoms' charges, and gives any maximum of the density on a bond between two like atoms of a non-metal or metalloid to those atoms.", "Electrons between the atoms, as in an electride, count as an atom's unless the density has a maximum there.", "The values leave out spin–orbit coupling."], "values": {"mean_charges_e": {"Pt": -0.98, "Au": -0.63, "Sn": 0.81}, "mean_basin_volumes_Å3": {"Pt": 22.5, "Au": 23.3, "Sn": 20.1}}, "structure": {"cell": {"a": 4.23, "c": 5.548}, "sites": [["Pt", "1a", 0, 0, 0], ["Au", "1b", 0, 0, 0.5], ["Sn", "2d", "1/3", "2/3", 0.2287]], "relaxed_in": "r²SCAN", "starting_structure": "a calculated one from the Open Quantum Materials Database"}, "ground_state": {"method": "r²SCAN", "program": "our DFT code", "energy_above_hull_meV_per_atom": 12, "magnetic_order": "none"}, "run_times": {"this_property": ["Our DFT code, r²SCAN single point with Bader charges (4 atoms, 2,916 k-points): 26 s on 4 vCPUs (AMD EPYC)."]}}